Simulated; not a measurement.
{"formula": "Gd7YO12", "space_group": "I2_12_12_1", "property": "shifts of the vibrations at Γ with pressure", "method": {"name": "harmonic modes at Γ, from force constants by displacements in r²SCAN, in cells with 2% less and more volume, with the shape and atoms relaxed, in the same magnetic order", "program": "The DFT code, with our own scripts for the modes and their slopes", "known_error": "We haven't tested a magnet's slopes against measurement, but in 14 insulators without moments, half of 62 measured slopes, all under 10 cm⁻¹ per GPa, were met within 0.4."}, "notes": ["A Grüneisen parameter is −d ln ν/d ln V, and a slope is that times the frequency over the bulk modulus, both at zero pressure and 0 K.", "In our tests, two codes' Grüneisen parameters differed by up to 0.15 for lines above 170 cm⁻¹, and mostly by up to 0.4 for those from 90 to 150, and none under 90 was compared. For a line near 90 cm⁻¹ that pressure softens fast, they were −5.9 and −4.4.", "Polar modes are taken at their transverse frequencies.", "The remaining notes are on the crystal's structure and ground state.", "The gap in r²SCAN is typically 20 to 30% too narrow, by our tests.", "r²SCAN can choose the wrong magnetic order, or give one to a crystal that really has none."], "caution": "The crystal's structure or ground state is in some doubt; see the notes after the results.", "structure": {"cell": {"a": 10.778, "b": 10.773, "c": 10.782}, "sites": [["Gd", "4a", 0.2183, 0, 0.25], ["Gd", "4a", 0.7194, 0, 0.25], ["Gd", "4b", 0.25, 0.7814, 0], ["Gd", "4c", 0, 0.25, 0.2177], ["Gd", "4c", 0, 0.25, 0.7192], ["Gd", "8d", 0.0003, 0.0013, 0.9992], ["Y", "4b", 0.25, 0.2821, 0], ["O", "8d", 0.0988, 0.1401, 0.3707], ["O", "8d", 0.1013, 0.3574, 0.8716], ["O", "8d", 0.1293, 0.0992, 0.6412], ["O", "8d", 0.1298, 0.4003, 0.1392], ["O", "8d", 0.1407, 0.3711, 0.5994], ["O", "8d", 0.1423, 0.131, 0.098]], "relaxed_in": "r²SCAN", "starting_structure": "a guess, made by putting other elements into another crystal's structure, and relaxing or resizing it with learned potentials"}, "values": {"highest_mode_slope_cm-1_per_GPa": 5.3, "highest_mode_gruneisen_parameter": 1.34, "least_gruneisen_parameter_of_modes_from_50_cm-1": -1.0, "modes": [{"frequency_cm-1": 80, "symmetry": "A", "allowed_in": "Raman", "gruneisen_parameter": -1.0, "slope_cm-1_per_GPa": -0.6, "kinetic_energy_and_motion": "Gd 95%"}, {"frequency_cm-1": 85, "symmetry": "B2", "allowed_in": "Raman and infrared", "gruneisen_parameter": -0.5, "slope_cm-1_per_GPa": -0.3, "kinetic_energy_and_motion": "Gd 95%"}, {"frequency_cm-1": 86, "symmetry": "B3", "allowed_in": "Raman and infrared", "gruneisen_parameter": -0.6, "slope_cm-1_per_GPa": -0.3, "kinetic_energy_and_motion": "Gd 94%"}, {"frequency_cm-1": 87, "symmetry": "B1", "allowed_in": "Raman and infrared", "gruneisen_parameter": -0.5, "slope_cm-1_per_GPa": -0.3, "kinetic_energy_and_motion": "Gd 92%"}, {"frequency_cm-1": 94, "symmetry": "A", "allowed_in": "Raman", "gruneisen_parameter": 0.7, "slope_cm-1_per_GPa": 0.5, "kinetic_energy_and_motion": "Gd 96%"}, {"frequency_cm-1": 95, "symmetry": "B2", "allowed_in": "Raman and infrared", "gruneisen_parameter": 0.3, "slope_cm-1_per_GPa": 0.2, "kinetic_energy_and_motion": "Gd 95%"}, {"frequency_cm-1": 96, "symmetry": "B3", "allowed_in": "Raman and infrared", "gruneisen_parameter": -0.1, "slope_cm-1_per_GPa": -0.1, "kinetic_energy_and_motion": "Gd 93%"}, {"frequency_cm-1": 97, "symmetry": "A", "allowed_in": "Raman", "gruneisen_parameter": 0.7, "slope_cm-1_per_GPa": 0.5, "kinetic_energy_and_motion": "Gd 89%"}, {"frequency_cm-1": 102, "symmetry": "B3", "allowed_in": "Raman and infrared", "gruneisen_parameter": 0.8, "slope_cm-1_per_GPa": 0.5, "kinetic_energy_and_motion": "Gd 91%"}, {"frequency_cm-1": 102, "symmetry": "B1", "allowed_in": "Raman and infrared", "gruneisen_parameter": 0.7, "slope_cm-1_per_GPa": 0.5, "kinetic_energy_and_motion": "Gd 87%"}, {"frequency_cm-1": 103, "symmetry": "B2", "allowed_in": "Raman and infrared", "gruneisen_parameter": 0.4, "slope_cm-1_per_GPa": 0.3, "kinetic_energy_and_motion": "Gd 87%"}, {"frequency_cm-1": 105, "symmetry": "B1", "allowed_in": "Raman and infrared", "gruneisen_parameter": 0.0, "slope_cm-1_per_GPa": 0.0, "kinetic_energy_and_motion": "Gd 78%, Y 16%"}, {"frequency_cm-1": 113, "symmetry": "B2", "allowed_in": "Raman and infrared", "gruneisen_parameter": 0.9, "slope_cm-1_per_GPa": 0.7, "kinetic_energy_and_motion": "Gd 97%"}, {"frequency_cm-1": 114, "symmetry": "B3", "allowed_in": "Raman and infrared", "gruneisen_parameter": 1.0, "slope_cm-1_per_GPa": 0.8, "kinetic_energy_and_motion": "Gd 95%"}, {"frequency_cm-1": 115, "symmetry": "B1", "allowed_in": "Raman and infrared", "gruneisen_parameter": 0.9, "slope_cm-1_per_GPa": 0.7, "kinetic_energy_and_motion": "Gd 89%"}, {"frequency_cm-1": 120, "symmetry": "A", "allowed_in": "Raman", "gruneisen_parameter": 1.3, "slope_cm-1_per_GPa": 1.1, "kinetic_energy_and_motion": "Gd 88%"}, {"frequency_cm-1": 123, "symmetry": "B2", "allowed_in": "Raman and infrared", "gruneisen_parameter": 1.3, "slope_cm-1_per_GPa": 1.1, "kinetic_energy_and_motion": "Gd 97%"}, {"frequency_cm-1": 125, "symmetry": "B3", "allowed_in": "Raman and infrared", "gruneisen_parameter": 1.4, "slope_cm-1_per_GPa": 1.2, "kinetic_energy_and_motion": "Gd 94%"}, {"frequency_cm-1": 127, "symmetry": "B1", "allowed_in": "Raman and infrared", "gruneisen_parameter": 1.2, "slope_cm-1_per_GPa": 1.1, "kinetic_energy_and_motion": "Gd 92%"}, {"frequency_cm-1": 132, "symmetry": "B1", "allowed_in": "Raman and infrared", "gruneisen_parameter": 1.3, "slope_cm-1_per_GPa": 1.2, "kinetic_energy_and_motion": "Gd 90%"}, {"frequency_cm-1": 133, "symmetry": "B3", "allowed_in": "Raman and infrared", "gruneisen_parameter": 1.2, "slope_cm-1_per_GPa": 1.1, "kinetic_energy_and_motion": "Gd 95%"}, {"frequency_cm-1": 134, "symmetry": "B1", "allowed_in": "Raman and infrared", "gruneisen_parameter": 1.4, "slope_cm-1_per_GPa": 1.3, "kinetic_energy_and_motion": "Gd 96%"}, {"frequency_cm-1": 134, "symmetry": "B2", "allowed_in": "Raman and infrared", "gruneisen_parameter": 1.3, "slope_cm-1_per_GPa": 1.2, "kinetic_energy_and_motion": "Gd 96%"}, {"frequency_cm-1": 139, "symmetry": "B2", "allowed_in": "Raman and infrared", "gruneisen_parameter": 1.4, "slope_cm-1_per_GPa": 1.3, "kinetic_energy_and_motion": "Gd 88%"}, {"frequency_cm-1": 145, "symmetry": "B1", "allowed_in": "Raman and infrared", "gruneisen_parameter": 1.4, "slope_cm-1_per_GPa": 1.4, "kinetic_energy_and_motion": "Gd 91%"}, {"frequency_cm-1": 145, "symmetry": "A", "allowed_in": "Raman", "gruneisen_parameter": 1.0, "slope_cm-1_per_GPa": 1.0, "kinetic_energy_and_motion": "Gd 96%"}, {"frequency_cm-1": 146, "symmetry": "B2", "allowed_in": "Raman and infrared", "gruneisen_parameter": 1.3, "slope_cm-1_per_GPa": 1.3, "kinetic_energy_and_motion": "Gd 89%"}, {"frequency_cm-1": 146, "symmetry": "B3", "allowed_in": "Raman and infrared", "gruneisen_parameter": 1.3, "slope_cm-1_per_GPa": 1.4, "kinetic_energy_and_motion": "Gd 78%, Y 17%"}, {"frequency_cm-1": 155, "symmetry": "A", "allowed_in": "Raman", "gruneisen_parameter": 1.1, "slope_cm-1_per_GPa": 1.1, "kinetic_energy_and_motion": "Gd 83%"}, {"frequency_cm-1": 167, "symmetry": "B3", "allowed_in": "Raman and infrared", "gruneisen_parameter": 1.4, "slope_cm-1_per_GPa": 1.6, "kinetic_energy_and_motion": "Gd 52%, Y 44%"}, {"frequency_cm-1": 173, "symmetry": "A", "allowed_in": "Raman", "gruneisen_parameter": 1.34, "slope_cm-1_per_GPa": 1.6, "kinetic_energy_and_motion": "Gd 92%"}, {"frequency_cm-1": 177, "symmetry": "B1", "allowed_in": "Raman and infrared", "gruneisen_parameter": 1.5, "slope_cm-1_per_GPa": 1.9, "kinetic_energy_and_motion": "Gd 93%"}, {"frequency_cm-1": 178, "symmetry": "B3", "allowed_in": "Raman and infrared", "gruneisen_parameter": 1.36, "slope_cm-1_per_GPa": 1.7, "kinetic_energy_and_motion": "Gd 81%"}, {"frequency_cm-1": 178, "symmetry": "B2", "allowed_in": "Raman and infrared", "gruneisen_parameter": 1.52, "slope_cm-1_per_GPa": 1.9, "kinetic_energy_and_motion": "Gd 93%"}, {"frequency_cm-1": 179, "symmetry": "B2", "allowed_in": "Raman and infrared", "gruneisen_parameter": 1.36, "slope_cm-1_per_GPa": 1.7, "kinetic_energy_and_motion": "Gd 94%"}, {"frequency_cm-1": 179, "symmetry": "A", "allowed_in": "Raman", "gruneisen_parameter": 1.6, "slope_cm-1_per_GPa": 2.0, "kinetic_energy_and_motion": "Gd 95%"}, {"frequency_cm-1": 180, "symmetry": "B3", "allowed_in": "Raman and infrared", "gruneisen_parameter": 1.51, "slope_cm-1_per_GPa": 1.9, "kinetic_energy_and_motion": "Gd 93%"}, {"frequency_cm-1": 188, "symmetry": "B2", "allowed_in": "Raman and infrared", "gruneisen_parameter": 1.48, "slope_cm-1_per_GPa": 1.9, "kinetic_energy_and_motion": "Gd 69%, Y 25%"}, {"frequency_cm-1": 192, "symmetry": "B1", "allowed_in": "Raman and infrared", "gruneisen_parameter": 1.32, "slope_cm-1_per_GPa": 1.8, "kinetic_energy_and_motion": "Gd 74%, Y 21%"}, {"frequency_cm-1": 198, "symmetry": "B3", "allowed_in": "Raman and infrared", "gruneisen_parameter": 1.32, "slope_cm-1_per_GPa": 1.8, "kinetic_energy_and_motion": "Y 46%, Gd 45%"}, {"frequency_cm-1": 198, "symmetry": "A", "allowed_in": "Raman", "gruneisen_parameter": 1.47, "slope_cm-1_per_GPa": 2.0, "kinetic_energy_and_motion": "Y 60%, Gd 31%"}, {"frequency_cm-1": 207, "symmetry": "B1", "allowed_in": "Raman and infrared", "gruneisen_parameter": 1.52, "slope_cm-1_per_GPa": 2.2, "kinetic_energy_and_motion": "Y 60%, Gd 27%"}, {"frequency_cm-1": 230, "symmetry": "B2", "allowed_in": "Raman and infrared", "gruneisen_parameter": 1.14, "slope_cm-1_per_GPa": 1.8, "kinetic_energy_and_motion": "Gd 69%, Y 27%"}, {"frequency_cm-1": 232, "symmetry": "B1", "allowed_in": "Raman and infrared", "gruneisen_parameter": 1.14, "slope_cm-1_per_GPa": 1.9, "kinetic_energy_and_motion": "Gd 63%, Y 33%"}, {"frequency_cm-1": 234, "symmetry": "B3", "allowed_in": "Raman and infrared", "gruneisen_parameter": 1.13, "slope_cm-1_per_GPa": 1.9, "kinetic_energy_and_motion": "Gd 61%, Y 33%"}, {"frequency_cm-1": 262, "symmetry": "B1", "allowed_in": "Raman and infrared", "gruneisen_parameter": 1.71, "slope_cm-1_per_GPa": 3.1, "kinetic_energy_and_motion": "O 86%; stretches Gd–O"}, {"frequency_cm-1": 263, "symmetry": "B2", "allowed_in": "Raman and infrared", "gruneisen_parameter": 1.65, "slope_cm-1_per_GPa": 3.0, "kinetic_energy_and_motion": "O 88%; stretches Gd–O"}, {"frequency_cm-1": 264, "symmetry": "B3", "allowed_in": "Raman and infrared", "gruneisen_parameter": 1.73, "slope_cm-1_per_GPa": 3.2, "kinetic_energy_and_motion": "O 86%; stretches Gd–O"}, {"frequency_cm-1": 284, "symmetry": "A", "allowed_in": "Raman", "gruneisen_parameter": 2.06, "slope_cm-1_per_GPa": 4.1, "kinetic_energy_and_motion": "O 95%; stretches Gd–O"}, {"frequency_cm-1": 286, "symmetry": "B2", "allowed_in": "Raman and infrared", "gruneisen_parameter": 2.27, "slope_cm-1_per_GPa": 4.5, "kinetic_energy_and_motion": "O 92%; stretches Gd–O"}, {"frequency_cm-1": 290, "symmetry": "B1", "allowed_in": "Raman and infrared", "gruneisen_parameter": 2.16, "slope_cm-1_per_GPa": 4.4, "kinetic_energy_and_motion": "O 92%; stretches Gd–O"}, {"frequency_cm-1": 290, "symmetry": "B3", "allowed_in": "Raman and infrared", "gruneisen_parameter": 2.17, "slope_cm-1_per_GPa": 4.4, "kinetic_energy_and_motion": "O 92%; stretches Gd–O"}, {"frequency_cm-1": 292, "symmetry": "B2", "allowed_in": "Raman and infrared", "gruneisen_parameter": 1.31, "slope_cm-1_per_GPa": 2.7, "kinetic_energy_and_motion": "O 97%"}, {"frequency_cm-1": 295, "symmetry": "B1", "allowed_in": "Raman and infrared", "gruneisen_parameter": 1.34, "slope_cm-1_per_GPa": 2.8, "kinetic_energy_and_motion": "O 95%; stretches Gd–O"}, {"frequency_cm-1": 296, "symmetry": "B3", "allowed_in": "Raman and infrared", "gruneisen_parameter": 1.34, "slope_cm-1_per_GPa": 2.8, "kinetic_energy_and_motion": "O 92%; stretches Gd–O"}, {"frequency_cm-1": 298, "symmetry": "B1", "allowed_in": "Raman and infrared", "gruneisen_parameter": 1.27, "slope_cm-1_per_GPa": 2.6, "kinetic_energy_and_motion": "O 97%"}, {"frequency_cm-1": 300, "symmetry": "B2", "allowed_in": "Raman and infrared", "gruneisen_parameter": 1.22, "slope_cm-1_per_GPa": 2.6, "kinetic_energy_and_motion": "O 97%; stretches Gd–O"}, {"frequency_cm-1": 300, "symmetry": "B3", "allowed_in": "Raman and infrared", "gruneisen_parameter": 1.29, "slope_cm-1_per_GPa": 2.7, "kinetic_energy_and_motion": "O 97%; stretches Gd–O"}, {"frequency_cm-1": 303, "symmetry": "B3", "allowed_in": "Raman and infrared", "gruneisen_parameter": 1.84, "slope_cm-1_per_GPa": 3.9, "kinetic_energy_and_motion": "O 95%; stretches Gd–O"}, {"frequency_cm-1": 303, "symmetry": "B1", "allowed_in": "Raman and infrared", "gruneisen_parameter": 1.86, "slope_cm-1_per_GPa": 4.0, "kinetic_energy_and_motion": "O 93%; stretches Gd–O"}, {"frequency_cm-1": 304, "symmetry": "B2", "allowed_in": "Raman and infrared", "gruneisen_parameter": 1.84, "slope_cm-1_per_GPa": 3.9, "kinetic_energy_and_motion": "O 95%; stretches Gd–O"}, {"frequency_cm-1": 308, "symmetry": "A", "allowed_in": "Raman", "gruneisen_parameter": 1.58, "slope_cm-1_per_GPa": 3.4, "kinetic_energy_and_motion": "O 98%"}, {"frequency_cm-1": 311, "symmetry": "A", "allowed_in": "Raman", "gruneisen_parameter": 1.54, "slope_cm-1_per_GPa": 3.4, "kinetic_energy_and_motion": "O 99%; stretches Gd–O"}, {"frequency_cm-1": 324, "symmetry": "B2", "allowed_in": "Raman and infrared", "gruneisen_parameter": 1.31, "slope_cm-1_per_GPa": 3.0, "kinetic_energy_and_motion": "O 98%; stretches Gd–O"}, {"frequency_cm-1": 325, "symmetry": "B1", "allowed_in": "Raman and infrared", "gruneisen_parameter": 1.17, "slope_cm-1_per_GPa": 2.7, "kinetic_energy_and_motion": "O 98%"}, {"frequency_cm-1": 326, "symmetry": "B3", "allowed_in": "Raman and infrared", "gruneisen_parameter": 1.1, "slope_cm-1_per_GPa": 2.5, "kinetic_energy_and_motion": "O 99%; stretches Gd–O"}, {"frequency_cm-1": 327, "symmetry": "A", "allowed_in": "Raman", "gruneisen_parameter": 1.44, "slope_cm-1_per_GPa": 3.3, "kinetic_energy_and_motion": "O 98%; stretches Gd–O"}, {"frequency_cm-1": 327, "symmetry": "B2", "allowed_in": "Raman and infrared", "gruneisen_parameter": 1.75, "slope_cm-1_per_GPa": 4.0, "kinetic_energy_and_motion": "O 98%; stretches Gd–O"}, {"frequency_cm-1": 328, "symmetry": "A", "allowed_in": "Raman", "gruneisen_parameter": 1.41, "slope_cm-1_per_GPa": 3.3, "kinetic_energy_and_motion": "O 98%; stretches Gd–O"}, {"frequency_cm-1": 329, "symmetry": "B3", "allowed_in": "Raman and infrared", "gruneisen_parameter": 1.99, "slope_cm-1_per_GPa": 4.6, "kinetic_energy_and_motion": "O 98%; stretches Gd–O"}, {"frequency_cm-1": 330, "symmetry": "B1", "allowed_in": "Raman and infrared", "gruneisen_parameter": 1.99, "slope_cm-1_per_GPa": 4.6, "kinetic_energy_and_motion": "O 97%; stretches Gd–O"}, {"frequency_cm-1": 335, "symmetry": "B2", "allowed_in": "Raman and infrared", "gruneisen_parameter": 2.03, "slope_cm-1_per_GPa": 4.8, "kinetic_energy_and_motion": "O 92%; stretches Gd–O"}, {"frequency_cm-1": 336, "symmetry": "B3", "allowed_in": "Raman and infrared", "gruneisen_parameter": 1.97, "slope_cm-1_per_GPa": 4.7, "kinetic_energy_and_motion": "O 92%; stretches Gd–O"}, {"frequency_cm-1": 337, "symmetry": "B1", "allowed_in": "Raman and infrared", "gruneisen_parameter": 2.05, "slope_cm-1_per_GPa": 4.8, "kinetic_energy_and_motion": "O 93%; stretches Gd–O"}, {"frequency_cm-1": 342, "symmetry": "A", "allowed_in": "Raman", "gruneisen_parameter": 1.38, "slope_cm-1_per_GPa": 3.3, "kinetic_energy_and_motion": "O 96%; stretches Gd–O"}, {"frequency_cm-1": 356, "symmetry": "B1", "allowed_in": "Raman and infrared", "gruneisen_parameter": 1.78, "slope_cm-1_per_GPa": 4.5, "kinetic_energy_and_motion": "O 96%; stretches Gd–O"}, {"frequency_cm-1": 359, "symmetry": "B2", "allowed_in": "Raman and infrared", "gruneisen_parameter": 1.75, "slope_cm-1_per_GPa": 4.4, "kinetic_energy_and_motion": "O 96%; stretches Gd–O"}, {"frequency_cm-1": 360, "symmetry": "A", "allowed_in": "Raman", "gruneisen_parameter": 1.89, "slope_cm-1_per_GPa": 4.8, "kinetic_energy_and_motion": "O 96%; stretches Gd–O"}, {"frequency_cm-1": 361, "symmetry": "B3", "allowed_in": "Raman and infrared", "gruneisen_parameter": 1.76, "slope_cm-1_per_GPa": 4.4, "kinetic_energy_and_motion": "O 94%; stretches Gd–O"}, {"frequency_cm-1": 361, "symmetry": "A", "allowed_in": "Raman", "gruneisen_parameter": 1.81, "slope_cm-1_per_GPa": 4.6, "kinetic_energy_and_motion": "O 97%; stretches Gd–O"}, {"frequency_cm-1": 364, "symmetry": "A", "allowed_in": "Raman", "gruneisen_parameter": 1.5, "slope_cm-1_per_GPa": 3.8, "kinetic_energy_and_motion": "O 96%; stretches Gd–O"}, {"frequency_cm-1": 369, "symmetry": "B3", "allowed_in": "Raman and infrared", "gruneisen_parameter": 1.79, "slope_cm-1_per_GPa": 4.6, "kinetic_energy_and_motion": "O 97%; stretches Gd–O"}, {"frequency_cm-1": 370, "symmetry": "A", "allowed_in": "Raman", "gruneisen_parameter": 1.4, "slope_cm-1_per_GPa": 3.6, "kinetic_energy_and_motion": "O 95%; stretches Gd–O"}, {"frequency_cm-1": 370, "symmetry": "B2", "allowed_in": "Raman and infrared", "gruneisen_parameter": 1.68, "slope_cm-1_per_GPa": 4.4, "kinetic_energy_and_motion": "O 97%; stretches Gd–O"}, {"frequency_cm-1": 372, "symmetry": "B1", "allowed_in": "Raman and infrared", "gruneisen_parameter": 1.82, "slope_cm-1_per_GPa": 4.8, "kinetic_energy_and_motion": "O 96%; stretches Gd–O"}, {"frequency_cm-1": 382, "symmetry": "B3", "allowed_in": "Raman and infrared", "gruneisen_parameter": 0.91, "slope_cm-1_per_GPa": 2.4, "kinetic_energy_and_motion": "O 99%"}, {"frequency_cm-1": 382, "symmetry": "B1", "allowed_in": "Raman and infrared", "gruneisen_parameter": 0.89, "slope_cm-1_per_GPa": 2.4, "kinetic_energy_and_motion": "O 98%; stretches Gd–O"}, {"frequency_cm-1": 384, "symmetry": "B2", "allowed_in": "Raman and infrared", "gruneisen_parameter": 0.95, "slope_cm-1_per_GPa": 2.6, "kinetic_energy_and_motion": "O 99%; stretches Gd–O"}, {"frequency_cm-1": 394, "symmetry": "A", "allowed_in": "Raman", "gruneisen_parameter": 1.8, "slope_cm-1_per_GPa": 5.0, "kinetic_energy_and_motion": "O 98%; stretches Gd–O"}, {"frequency_cm-1": 409, "symmetry": "B3", "allowed_in": "Raman and infrared", "gruneisen_parameter": 1.33, "slope_cm-1_per_GPa": 3.8, "kinetic_energy_and_motion": "O 98%; stretches Gd–O"}, {"frequency_cm-1": 409, "symmetry": "B2", "allowed_in": "Raman and infrared", "gruneisen_parameter": 1.39, "slope_cm-1_per_GPa": 4.0, "kinetic_energy_and_motion": "O 97%; stretches Gd–O"}, {"frequency_cm-1": 410, "symmetry": "B1", "allowed_in": "Raman and infrared", "gruneisen_parameter": 1.31, "slope_cm-1_per_GPa": 3.8, "kinetic_energy_and_motion": "O 98%; stretches Gd–O"}, {"frequency_cm-1": 415, "symmetry": "A", "allowed_in": "Raman", "gruneisen_parameter": 1.73, "slope_cm-1_per_GPa": 5.0, "kinetic_energy_and_motion": "O 97%; stretches Gd–O"}, {"frequency_cm-1": 423, "symmetry": "B3", "allowed_in": "Raman and infrared", "gruneisen_parameter": 1.9, "slope_cm-1_per_GPa": 5.6, "kinetic_energy_and_motion": "O 99%; stretches Gd–O"}, {"frequency_cm-1": 424, "symmetry": "B1", "allowed_in": "Raman and infrared", "gruneisen_parameter": 1.87, "slope_cm-1_per_GPa": 5.6, "kinetic_energy_and_motion": "O 99%; stretches Gd–O"}, {"frequency_cm-1": 426, "symmetry": "B2", "allowed_in": "Raman and infrared", "gruneisen_parameter": 1.86, "slope_cm-1_per_GPa": 5.5, "kinetic_energy_and_motion": "O 99%; stretches Gd–O"}, {"frequency_cm-1": 437, "symmetry": "B3", "allowed_in": "Raman and infrared", "gruneisen_parameter": 1.76, "slope_cm-1_per_GPa": 5.4, "kinetic_energy_and_motion": "O 99%; stretches Gd–O"}, {"frequency_cm-1": 438, "symmetry": "B2", "allowed_in": "Raman and infrared", "gruneisen_parameter": 1.69, "slope_cm-1_per_GPa": 5.2, "kinetic_energy_and_motion": "O 99%; stretches Gd–O"}, {"frequency_cm-1": 438, "symmetry": "B1", "allowed_in": "Raman and infrared", "gruneisen_parameter": 1.72, "slope_cm-1_per_GPa": 5.3, "kinetic_energy_and_motion": "O 99%; stretches Gd–O"}, {"frequency_cm-1": 448, "symmetry": "B3", "allowed_in": "Raman and infrared", "gruneisen_parameter": 1.71, "slope_cm-1_per_GPa": 5.4, "kinetic_energy_and_motion": "O 99%; stretches Gd–O"}, {"frequency_cm-1": 449, "symmetry": "B2", "allowed_in": "Raman and infrared", "gruneisen_parameter": 1.73, "slope_cm-1_per_GPa": 5.5, "kinetic_energy_and_motion": "O 99%; stretches Gd–O"}, {"frequency_cm-1": 451, "symmetry": "B1", "allowed_in": "Raman and infrared", "gruneisen_parameter": 1.69, "slope_cm-1_per_GPa": 5.3, "kinetic_energy_and_motion": "O 99%; stretches Gd–O"}, {"frequency_cm-1": 487, "symmetry": "A", "allowed_in": "Raman", "gruneisen_parameter": 0.96, "slope_cm-1_per_GPa": 3.3, "kinetic_energy_and_motion": "O 97%; stretches Gd–O"}, {"frequency_cm-1": 510, "symmetry": "B3", "allowed_in": "Raman and infrared", "gruneisen_parameter": 1.12, "slope_cm-1_per_GPa": 4.0, "kinetic_energy_and_motion": "O 97%; stretches Gd–O"}, {"frequency_cm-1": 512, "symmetry": "B2", "allowed_in": "Raman and infrared", "gruneisen_parameter": 1.14, "slope_cm-1_per_GPa": 4.1, "kinetic_energy_and_motion": "O 97%; stretches Gd–O"}, {"frequency_cm-1": 513, "symmetry": "B1", "allowed_in": "Raman and infrared", "gruneisen_parameter": 1.12, "slope_cm-1_per_GPa": 4.0, "kinetic_energy_and_motion": "O 97%; stretches Gd–O"}, {"frequency_cm-1": 534, "symmetry": "B2", "allowed_in": "Raman and infrared", "gruneisen_parameter": 1.34, "slope_cm-1_per_GPa": 5.0, "kinetic_energy_and_motion": "O 97%; stretches Gd–O"}, {"frequency_cm-1": 536, "symmetry": "B3", "allowed_in": "Raman and infrared", "gruneisen_parameter": 1.33, "slope_cm-1_per_GPa": 5.0, "kinetic_energy_and_motion": "O 97%; stretches Gd–O"}, {"frequency_cm-1": 537, "symmetry": "B1", "allowed_in": "Raman and infrared", "gruneisen_parameter": 1.32, "slope_cm-1_per_GPa": 5.0, "kinetic_energy_and_motion": "O 96%; stretches Gd–O"}, {"frequency_cm-1": 546, "symmetry": "A", "allowed_in": "Raman", "gruneisen_parameter": 1.14, "slope_cm-1_per_GPa": 4.4, "kinetic_energy_and_motion": "O 100%; stretches Gd–O"}, {"frequency_cm-1": 552, "symmetry": "A", "allowed_in": "Raman", "gruneisen_parameter": 1.24, "slope_cm-1_per_GPa": 4.8, "kinetic_energy_and_motion": "O 100%; stretches Gd–O"}, {"frequency_cm-1": 554, "symmetry": "A", "allowed_in": "Raman", "gruneisen_parameter": 1.23, "slope_cm-1_per_GPa": 4.8, "kinetic_energy_and_motion": "O 100%; stretches Gd–O"}, {"frequency_cm-1": 562, "symmetry": "A", "allowed_in": "Raman", "gruneisen_parameter": 1.35, "slope_cm-1_per_GPa": 5.3, "kinetic_energy_and_motion": "O 97%; stretches Gd–O"}, {"frequency_cm-1": 564, "symmetry": "A", "allowed_in": "Raman", "gruneisen_parameter": 1.34, "slope_cm-1_per_GPa": 5.3, "kinetic_energy_and_motion": "O 97%; stretches Gd–O"}, {"frequency_cm-1": 568, "symmetry": "B2", "allowed_in": "Raman and infrared", "gruneisen_parameter": 1.35, "slope_cm-1_per_GPa": 5.4, "kinetic_energy_and_motion": "O 97%; stretches Gd–O"}, {"frequency_cm-1": 570, "symmetry": "B1", "allowed_in": "Raman and infrared", "gruneisen_parameter": 1.33, "slope_cm-1_per_GPa": 5.3, "kinetic_energy_and_motion": "O 97%; stretches Gd–O"}, {"frequency_cm-1": 571, "symmetry": "B3", "allowed_in": "Raman and infrared", "gruneisen_parameter": 1.34, "slope_cm-1_per_GPa": 5.3, "kinetic_energy_and_motion": "O 97%; stretches Gd–O"}], "bulk_modulus_GPa": 143, "percent_change_of_axes_for_1_percent_of_volume": {"a": 0.33, "b": 0.34, "c": 0.33}}, "ground_state": {"method": "r²SCAN", "program": "dft", "energy_above_hull_meV_per_atom": 1, "magnetic_order": "ferrimagnetic", "kind_of_order_is_decided_in_this_method": false}, "notes_on_the_results": {"notes": ["A separate calculation of its harmonic spectrum, by frozen waves, found no imaginary mode at its own wavevectors.", "The remaining notes are on the crystal's structure and ground state.", "The magnetic order is undecided, since the lowest states are too close to rank with confidence."]}, "run_times": {"this_property": ["r²SCAN relaxation in a fixed cell, 6 runs (40 atoms, 72 k-points, spin-polarised): from 1.9 min (3 steps) to 3.4 min (4 steps) on 16 vCPUs (AMD EPYC), summing to 14 min.", "r²SCAN finite-difference Γ-point phonons with their ground state, 3 runs (40 atoms, 3×3×3 k-mesh, spin-polarised): 34 to 75 min each on 16 vCPUs, summing to 2.4 h.", "Together these used 42 vCPU-hours."]}}